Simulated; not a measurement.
{"formula": "Mo3Se4S2", "space_group": "P3m1", "property": "Pockels effect", "method": {"name": "r²SCAN perturbation theory for χ⁽²⁾, the Raman tensors and the Born charges, and r²SCAN+rVV10 finite displacements for the vibrations at Γ, in a clamped cell at 0 K and at low optical frequency", "program": "The DFT code, with our own scripts for combining those by Veithen, Gonze and Ghosez's formula", "known_error": "In our tests on three crystals whose gaps in r²SCAN are under 1.5 eV, CdSe's r was 0.9 times the measured one, GaAs's 1.4 times, and CuCl's had the wrong sign."}, "notes": ["r is in Voigt's notation, with x along a and z along c. Symmetry gives the entries that aren't listed, and all change sign in the inverted crystal.", "Each largest value is over all polarisations of the light and directions of the field. The field's sense, which isn't given, is the one that makes r positive, and its parts' signs follow that.", "A field E changes the refractive index n by −n³rE/2."], "caution": "The crystal's structure or ground state is in some doubt; see the notes after the results.", "structure": {"cell": {"a": 3.258, "c": 19.924}, "sites": [["Mo", "1a", 0, 0, 0], ["Mo", "1a", 0, 0, 0.3496], ["Mo", "1b", "1/3", "2/3", 0.6691], ["Se", "1a", 0, 0, 0.5852], ["Se", "1a", 0, 0, 0.7532], ["Se", "1b", "1/3", "2/3", 0.084], ["Se", "1b", "1/3", "2/3", 0.916], ["S", "1b", "1/3", "2/3", 0.2729], ["S", "1b", "1/3", "2/3", 0.4265]], "relaxed_in": "r²SCAN+rVV10", "starting_structure": "a calculated one from the Alexandria database"}, "values": {"largest_r_pm_per_V": 1.34, "largest_n3r_pm_per_V": 17.7, "largest_n3r_over_the_permittivity_along_the_field_pm_per_V": 3.15, "of_the_largest_r": {"light_polarised": "along c", "field": "along c", "electrons_part_pm_per_V": 1.3, "ions_part_pm_per_V": 0.04, "clamped_permittivity_along_the_field": 5.63, "vibrations_that_give_most": [{"frequency_cm-1": 41, "part_pm_per_V": 0.04, "kinetic_energy": "53% on Mo, 26% on S and 22% on Se"}, {"frequency_cm-1": 408, "part_pm_per_V": -0.02, "kinetic_energy": "100% on S"}, {"frequency_cm-1": 35, "part_pm_per_V": 0.02, "kinetic_energy": "55% on Se and 41% on Mo"}]}, "r_pm_per_V": {"r33": 1.34, "r51": -0.22, "r22": 0.14, "r13": -0.07}, "electrons_parts_pm_per_V": {"r33": 1.3, "r51": -0.18, "r22": 0.1, "r13": -0.07}, "ions_parts_pm_per_V": {"r33": 0.04, "r51": -0.04, "r22": 0.04, "r13": 0.0}, "refractive_indices_for_light_polarised": {"across c": 3.897, "along c": 2.366}}, "ground_state": {"method": "r²SCAN+rVV10", "program": "dft", "energy_above_hull_meV_per_atom": 20, "magnetic_order": "none"}, "notes_on_the_results": {"notes": ["The electrons' response keeps r²SCAN's own gap, which is about 0.8 eV on its k-mesh, though a mesh can miss the band edges. The cell is clamped, as above its acoustic resonances, so the part that a piezoelectric strain adds is left out.", "The product n³r is largest for about the same light and field as r.", "The ratio of n³r to the clamped permittivity along the field is largest for about the same light and field as r.", "The remaining notes are on the crystal's structure and ground state.", "In a separate calculation of its elastic constants at 0 K, a strain lowered the structure's energy, so it came out mechanically unstable. These values are for it undistorted.", "The crystal lies 20 meV per atom above another structure of this formula, one from our own calculations in space group Cmcm.", "At its size, the gap in r²SCAN+rVV10 is typically 20 to 40% too narrow, by our tests, and can be under half the real one."]}, "run_times": {"this_property": ["r²SCAN DFPT Raman tensors and χ⁽²⁾ with their ground state (9 atoms, 98 k-points, 588-point k-mesh for the density and further k-points of its own for the field's response): 3.8 min on 16 vCPUs (AMD EPYC).", "r²SCAN+rVV10 finite-difference Γ-point phonons with their ground state (9 atoms, 288 k-points): 1.7 min on 16 vCPUs (AMD EPYC).", "r²SCAN DFPT permittivity and Born charges with their ground state (9 atoms, 288 k-points, further k-points of its own for the field's response): 33 s on 16 vCPUs (AMD EPYC).", "Together these used 97 vCPU-minutes."]}}